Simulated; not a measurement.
{"formula": "Cs3BeBr5", "space_group": "I4/mcm", "property": "Bader charges", "method": {"name": "r²SCAN+rVV10, with Bader's analysis of the density", "program": "our DFT code", "known_error": "In our tests on over 100 crystals, our DFT code's and VASP's mean charges of an element differed by 0.01 e in the median, and by about 0.3 e at most, in perchlorates, where our DFT code's match a calculation with all the electrons."}, "notes": ["A Bader charge is not an oxidation state: in a salt it's usually smaller, and in an alloy it also counts how the atoms share the space.", "Our own script averages the atoms' charges, and gives any maximum of the density on a bond between two like atoms of a non-metal or metalloid to those atoms.", "The remaining notes are on the crystal's structure and ground state.", "The gap of a halide in r²SCAN+rVV10 is typically 25 to 35% too narrow, by our tests."], "structure": {"cell": {"a": 9.483, "c": 14.506}, "sites": [["Cs", "4a", 0, 0, 0.25], ["Cs", "8h", 0.1638, 0.6638, 0], ["Be", "4b", 0, 0.5, 0.25], ["Br", "4c", 0, 0, 0], ["Br", "16l", 0.134, 0.634, 0.337]], "relaxed_in": "r²SCAN+rVV10", "starting_structure": "a calculated one from the Alexandria database"}, "values": {"mean_charges_e": {"Cs": 0.84, "Be": 1.69, "Br": -0.84}, "mean_basin_volumes_Å3": {"Cs": 38.5, "Be": 2.1, "Br": 41.7}}, "ground_state": {"method": "r²SCAN+rVV10", "program": "our DFT code", "energy_above_hull_meV_per_atom": 3, "magnetic_order": "none"}, "run_times": {"this_property": ["Our DFT code, r²SCAN+rVV10 single point with Bader charges (18 atoms, 75 k-points): 14 s on 16 vCPUs (Intel Xeon)."]}}